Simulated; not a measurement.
{"formula": "YHSe", "space_group": "P-6m2", "property": "second-order optical susceptibility", "method": {"name": "r²SCAN perturbation theory to third order, for the electrons at low frequency with the ions held", "program": "The DFT code, with our own scripts for the figures over directions", "known_error": "In our tests on 17 crystals with gaps over 1.5 eV in r²SCAN, a main entry was typically 15% from the one measured with infrared light and at worst 3 times it, in NaNO₂, and small entries were far rougher."}, "notes": ["The response has local fields but no excitons, and keeps r²SCAN's own gap, which is about 2.1 eV on its k-mesh, though a mesh can miss the band edges.", "d is half of χ⁽²⁾, in Voigt's notation with x along a and z along c. Symmetry, and Kleinman's at low frequency, gives the entries that aren't listed, and all change sign in the inverted crystal.", "A powder's d is Kurtz and Perry's root mean square over orientations, which ignores phase matching. The largest d is a size, without its sign.", "A direction in square brackets is a lattice vector's.", "The remaining notes are on the crystal's structure and ground state.", "The gap in r²SCAN is typically 20 to 30% too narrow, by our tests."], "structure": {"cell": {"a": 3.839, "c": 3.919}, "sites": [["Y", "1a", 0, 0, 0], ["H", "1c", "1/3", "2/3", 0], ["Se", "1f", "2/3", "1/3", 0.5]], "relaxed_in": "r²SCAN", "starting_structure": "a calculated one from the Materials Project"}, "values": {"powder_d_pm_per_V": 7.27, "largest_d_with_pump_and_harmonic_polarised_alike_pm_per_V": 10.5, "light_polarised_for_that_d": "along [1 −1 0]", "d_pm_per_V": {"d22": -10.5}, "refractive_indices_for_light_polarised": {"across c": 2.796, "along c": 2.8}, "miller_ratio_pm_per_V": 0.023}, "ground_state": {"method": "r²SCAN", "program": "dft", "energy_above_hull_meV_per_atom": 0, "magnetic_order": "none"}, "notes_on_the_results": {"notes": ["Miller's ratio is the powder's d over the cube of the mean linear susceptibility. The run bounds its own numerical error at 0.01 pm/V in an entry of d.", "The remaining notes are on the crystal's structure and ground state.", "An estimate puts this formula's other structure higher. It rests on a stored DFT result in the DFT code's r²SCAN+rVV10, shifted by a fit to the scale of the DFT code's r²SCAN. Only the shift depends on a structure that a learned potential relaxed."]}, "run_times": {"this_property": ["r²SCAN DFPT Raman tensors and χ⁽²⁾ with their ground state (3 atoms, 6×6×6 k-mesh, 10×10×10 k-mesh for the density and further k-points of its own for the field's response): 18 s on 16 vCPUs (AMD EPYC)."]}}